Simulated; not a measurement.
{"formula": "Ba(OCN)I", "space_group": "Pnma", "property": "Seebeck coefficient against doping and temperature", "of": {"carriers": "holes"}, "method": {"name": "Boltzmann equation at a constant relaxation time, on r²SCAN's bands with spin–orbit coupling", "program": "The DFT code and BoltzTraP2 26.3.1", "known_error": "In our only tests with gaps over 1 eV in r²SCAN, on three oxides and TiCoSb, whose gaps reach 2.2 eV, it fell short of all 14 measured coefficients, typically by a third. Our checks add no k-points between the lines that a note describes, so a value can occasionally be off by several times what they show, above all where many bands cross near an edge, as in a supercell."}, "notes": ["Each mass is that of one parabolic band with as many holes and the same conductivity or Seebeck coefficient.", "The values without an axis are for grains of all orientations side by side.", "While one sign of carrier conducts, the coefficient depends on how the relaxation time changes with energy, and not on its length. The second set of values has scattering in proportion to the density of states, which in doped crystals missed measurements by more, nearly always falling short, and sometimes had the wrong sign.", "The highest power factor is sought among the dopings of 10¹⁷ to 10²¹ per cm³ that give the coefficient the carriers' own sign, and leave the Fermi level within 0.5 eV of the gap.", "Doping only moves the Fermi level in the static crystal's bands, which is crude at 10²¹ per cm³. Phonon drag and polarons are left out, and whether the crystal can be so doped or so heated isn't calculated.", "The remaining notes are on the crystal's structure and ground state.", "The gap in r²SCAN is typically 20 to 30% too narrow, by our tests.", "With spin–orbit coupling a gap in r²SCAN is usually too narrow, so it needn't be nearer the real one than the gap without."], "structure": {"cell": {"a": 8.58, "b": 4.652, "c": 11.952}, "sites": [["Ba", "4c", 0.2375, 0.25, 0.1517], ["C", "4c", 0.1174, 0.25, 0.4489], ["O", "4c", 0.069, 0.25, 0.3538], ["N", "4c", 0.1627, 0.25, 0.5427], ["I", "4c", 0.0904, 0.25, 0.8567]], "relaxed_in": "r²SCAN", "starting_structure": "a calculated one from the Open Quantum Materials Database"}, "values": {"net_doping_per_cm3": [1e+18, 1e+19, 1e+20, 1e+21], "seebeck_coefficient_microvolt_per_K": {"300 K": [632, 435, 242, 66], "600 K": [703, 505, 308, 116], "900 K": [745, 546, 348, 155]}, "seebeck_coefficient_with_scattering_by_density_of_states_microvolt_per_K": {"300 K": [562, 365, 181, 44], "600 K": [658, 460, 264, 81], "900 K": [704, 506, 308, 116]}, "seebeck_coefficient_by_axis_microvolt_per_K": {"a": {"300 K": [605, 407, 213, 32], "600 K": [685, 487, 290, 118], "900 K": [748, 549, 353, 173]}, "b": {"300 K": [637, 439, 247, 72], "600 K": [707, 509, 311, 118], "900 K": [746, 547, 349, 154]}, "c": {"300 K": [629, 432, 240, 51], "600 K": [695, 496, 299, 105], "900 K": [738, 539, 341, 149]}}, "conductivity_over_relaxation_time_1e18_per_ohm_m_s": {"300 K": [0.011, 0.11, 1.1, 7.8], "600 K": [0.0078, 0.077, 0.76, 6.0], "900 K": [0.0057, 0.057, 0.56, 4.6]}, "conductivity_over_relaxation_time_by_axis_1e18_per_ohm_m_s": {"a": {"300 K": [0.0035, 0.034, 0.32, 1.6], "600 K": [0.002, 0.02, 0.19, 1.3], "900 K": [0.0014, 0.014, 0.14, 1.1]}, "b": {"300 K": [0.024, 0.24, 2.3, 18], "600 K": [0.017, 0.17, 1.7, 14], "900 K": [0.013, 0.13, 1.3, 11]}, "c": {"300 K": [0.0057, 0.057, 0.55, 3.9], "600 K": [0.0038, 0.038, 0.37, 2.8], "900 K": [0.0027, 0.027, 0.26, 2.1]}}, "fermi_level_below_the_valence_band_top_eV": {"300 K": [-0.12, -0.06, 0.0, 0.1], "600 K": [-0.31, -0.2, -0.07, 0.07], "900 K": [-0.53, -0.35, -0.17, 0.03]}, "conductivity_mass_in_electron_masses": {"300 K": [2.5, 2.6, 2.7, 3.6], "600 K": [3.6, 3.6, 3.7, 4.7], "900 K": [5.0, 5.0, 5.1, 6.1]}, "seebeck_mass_in_electron_masses": {"300 K": [2.9, 2.9, 3.0, 2.3], "600 K": [2.5, 2.5, 2.5, 2.2], "900 K": [2.3, 2.3, 2.3, 2.1]}, "highest_power_factor_over_relaxation_time_1e10_W_per_m_K2_s": {"300 K": 7.2, "600 K": 10, "900 K": 12}, "doping_at_that_power_factor_per_cm3": {"300 K": 3e+20, "600 K": 4e+20, "900 K": 7e+20}, "seebeck_coefficient_at_that_power_factor_microvolt_per_K": {"300 K": 170, "600 K": 188, "900 K": 189}, "gap_of_these_bands_eV": 4.8}, "ground_state": {"method": "r²SCAN", "program": "dft", "energy_above_hull_meV_per_atom": 45, "magnetic_order": "none"}, "notes_on_the_results": {"notes": ["The bands have a gap of 4.80 eV, against a gap of 5.09 eV without spin–orbit coupling.", "Within 0.3 eV of their top, the valence bands have maxima at Γ (one valley), at the zone-boundary point k = (0.5, 0, 0.5) (one valley, 0.06 eV lower) and at a point near k = (0, 0, 0.22) (2 valleys, 0.21 eV lower). Here k is in the reciprocal axes of the conventional cell. Valleys with a barrier of under 15 meV between them count as one. Where two bands cross, the interpolation can make the crossing look like a valley.", "The sums count the calculated bands' states within 1.2 eV of the band edges, with BoltzTraP2's limit on the Fermi function's argument (fd._FD_XMAX) set to 60. For the second set, our script finds the mean squared velocity at each energy in bins of 0.005 meV, on up to eight randomly shifted k-meshes.", "BoltzTraP2 interpolated the bands from 133 k-points that symmetry leaves distinct, and misses further points near the edges by about 2 meV. The crystal's lattice planes lie up to 12.0 Å apart, so each k-point near a band edge was put on a line of 12 across the zone, at right angles to those planes. As a check, the sums were repeated with lines of half as many, and with a Fourier series that is smoother from one line to the next, each time with other random shifts. That changes the given tables of Seebeck coefficients and conductivities by 5% or less, with a coefficient's size taken as at least 86 μV/K and at most 500."]}, "run_times": {"this_property": ["r²SCAN+SOC single point with band energies, 2 runs (20 atoms, 24 k-points): 23 s (bands at 26 k-points) and 33 s (bands at 50 k-points) on 16 vCPUs (AMD EPYC).", "r²SCAN+SOC single point with band energies (20 atoms, 24 k-points, bands at 87 k-points): 3.1 min on 16 vCPUs (Intel Xeon).", "BoltzTraP2, band interpolation and Boltzmann transport, 3 runs (20 atoms, 22 bands): from 13 s (72 irreducible k-points) to 15 s (133 irreducible k-points) on 4 vCPUs (AMD EPYC), summing to 41 s.", "BoltzTraP2, band interpolation and search for valleys (20 atoms, 22 bands, 52 irreducible k-points): 2 s on 4 vCPUs (Intel Xeon).", "Together these used 67 vCPU-minutes."]}}